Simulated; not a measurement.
{"formula": "CaCF", "space_group": "C2/m", "property": "elastic stiffness", "method": {"name": "r²SCAN, from the stresses under strains of about 1% with the atoms relaxed, at 0 K", "program": "dft", "known_error": "In our tests of r²SCAN on semiconductors and insulators without moments, the bulk modulus was typically 6% from the measured one (167 crystals), and the shear modulus 4%, mostly too high (57)."}, "notes": ["The constants are the independent ones, in Voigt's notation, with x along a and y in the plane of a and b.", "The first three moduli are a polycrystal's, as Hill's means of Reuss's and Voigt's bounds, and they give the sound speeds and the Debye temperature. The hydrostatic bulk modulus is a single crystal's, in the limit of zero pressure. The minimum conductivity is Cahill's estimate of what vibrations alone would carry in the same solid fully disordered, at high temperature, and isn't the crystal's.", "An elastically stable crystal can still have unstable vibrations.", "The remaining notes are on the crystal's structure and ground state.", "The gap in r²SCAN is typically 20 to 30% too narrow, by our tests."], "caution": "Some of these results are doubtful; see the notes after them.", "values": {"bulk_modulus_GPa": 67.7, "shear_modulus_GPa": 20.5, "young_modulus_GPa": 55.8, "poisson_ratio": 0.36, "elastically_stable": true, "elastic_constants_GPa": {"C11": 116, "C12": 43.2, "C13": 58.1, "C22": 113, "C23": 39.4, "C33": 108, "C44": 14.8, "C55": 52.9, "C66": 24.5, "C15": -12.1, "C25": -6.3, "C35": -12.1, "C46": 16.6}, "density_g_per_cm3": 2.67, "hydrostatic_bulk_modulus_GPa": 66.6, "bulk_modulus_bounds_GPa": [66.6, 68.8], "shear_modulus_bounds_GPa": [9.4, 31.6], "universal_anisotropy_index": 12, "bulk_over_shear_modulus": 3.3, "young_moduli_along_x_y_z_GPa": [79.7, 93.3, 75.2], "linear_compressibilities_along_x_y_z_per_TPa": [4.19, 5.54, 5.3], "longitudinal_sound_speed_km_per_s": 5.97, "transverse_sound_speed_km_per_s": 2.77, "mean_sound_speed_km_per_s": 3.12, "debye_temperature_K": 379, "minimum_lattice_thermal_conductivity_W_per_m_K": 1.1}, "structure": {"cell": {"a": 6.716, "b": 3.851, "c": 6.878, "beta": 95.93}, "sites": [["Ca", "4i", 0.1462, 0, 0.2696], ["C", "4i", 0.448, 0, 0.07], ["F", "4i", 0.179, 0, 0.6126]], "relaxed_in": "r²SCAN", "starting_structure": "a calculated one from the Alexandria database"}, "ground_state": {"method": "r²SCAN", "program": "dft", "energy_above_hull_meV_per_atom": 63, "magnetic_order": "none"}, "notes_on_the_results": {"notes": ["The crystal is so anisotropic that its polycrystal's shear modulus, and what follows from that, is only a rough guide."]}, "run_times": {"this_property": ["r²SCAN relaxation in a fixed cell for the elastic constants, 5 runs (6 atoms, 243 k-points): from 7 s (1 step) to 16 s (5 steps) on 4 vCPUs (AMD EPYC), summing to 64 s.", "r²SCAN relaxation in a fixed cell for the elastic constants, 4 runs (6 atoms, 243 k-points): from 8 s (5 steps) to 10 s (4 steps) on 16 vCPUs (AMD EPYC), summing to 36 s.", "Together these used 14 vCPU-minutes."]}}